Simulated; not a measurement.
{"title": "Cl₂ breaking the Ge–Ge dimer bond of (*Ge)₂(*GeF)GeF, on Ge(100)-(2×1), with one F on each dimer atom", "sort": "cleavage of a dimer bond", "process": "chemical etching, by neutral molecules or atoms in a vacuum, with no ions, light or solvent", "equation": "(*Ge)₂(*GeF)GeF + Cl₂(g) → (*Ge)₂GeClF + *GeClF", "notation": "A star marks an atom that is bound to the rest of the solid, a dot a dangling bond, and (g) one molecule or atom in the gas.", "surface": "Ge(100)-(2×1), with one F on each dimer atom. It was made from the H-ended face, with F in place of each H.", "molecules": ["Cl₂, chlorine"], "series": [{"series": "A molecule breaks one of a surface atom's bonds (the proton's relay: none; the surface: Ge(100)-(2×1), with one F on each dimer atom; the site: 1; the bond: to *GeF (a dimer bond); the atom's end groups: F; the atom's bonds to the solid: 3)", "what_changes": "the etchant", "here": "Cl₂"}, {"series": "A molecule breaks one of a surface atom's bonds (the etchant: Cl₂; the proton's relay: none; the atom's end groups: F; the atom's bonds to the solid: 3; the kind of bond: one to the solid)", "what_changes": "the surface and its site", "here": "Ge(100)-(2×1), with one F on each dimer atom; site 1; (*Ge)₂(*GeF)GeF; bond to *GeF (a dimer bond)"}, {"series": "A molecule breaks one of a surface atom's bonds (the etchant: Cl₂; the proton's relay: none; the surface: Ge(100)-(2×1), with one F on each dimer atom; the site: 1; the atom's end groups at first: F; the kind of bond: one to the solid; the earlier steps' gas: F₂)", "what_changes": "the number of earlier steps on that atom", "here": "0, (*Ge)₂(*GeF)GeF, bond to *GeF (a dimer bond)"}], "method": {"slab": "The slab was cut from the bulk crystal, with 7 atomic layers and an H-capped back. The lowest 2 layers and their H are held. For this record DFT relaxed all but the 32 held atoms of the slab's 80 (Ge₅₆H₁₆F₈), in a periodic cell of 11.31 by 11.31 Å at 90° (1.28 nm²) that is 27.5 Å high. The cell's sides and the held atoms' places were set beforehand, with our DFT code, another plane-wave PAW code.", "dft": "Plane-wave PAW DFT in VASP 6.6.1, with a cutoff of 500 eV, a 2×2 mesh of k-points shifted from Γ by 0.5 and 0.5 of a step, Gaussian smearing of 0.01 eV and a dipole correction. Each gas is one molecule in a box, at the same cutoff. The PAW datasets are VASP's Cl_h, F_GW_new, Ge_GW, Ge_d and H_GW, whose projectors are applied in real space on slabs. Of an element's two, the one with the d shell as valence is for its atoms in the bonds that the search named, those that leave, those bound to N, O or F before the step, and a gas's. Structures were converged on r²SCAN+rVV10's own forces, to 0.045 eV/Å unless a doubt says otherwise, by our optimiser, in which a learned potential only chooses the next point. Each energy is then a single point from a fresh start, with its total moment held at a whole number. Where a closed shell on a slab had orbitals that polarise easily, or a narrow gap, a start with opposed moments was tried too, and a triplet if that won, if the gap was narrow or, in r²SCAN+rVV10, if one atom had filled and empty levels close together. A molecule with a small gap was tried at other total moments. Other methods began from r²SCAN+rVV10's moments, and on a slab kept an open shell's total. The lowest state is given, and that search can miss a lower one. The values in HSE06-D3(BJ), rev-vdW-DF2 and RPBE are such single points on r²SCAN+rVV10's structures, and not those methods' own minima or saddles. RPBE has no dispersion term, so can put a state that dispersion binds, as it does a large adsorbed molecule, far too high. Short launches in RPBE start each run, seed its spins, and print the charges of r²SCAN+rVV10's orbitals, which they then hold still. Their energies and forces, of which VASP can warn, aren't used. HSE06's exact exchange is on VASP's coarser grid (PRECFOCK = Fast), which by an estimate puts about 1% of such cases off by 0.02 to 0.05 eV, or over 10% of a small value.", "search": "Paths were searched with the potential PET-MAD (PET-MAD-S 1.6, learned from r²SCAN without spin), with D3(BJ) added. From 1 choice of reacting atoms it relaxed 98 poses with the bonds half made, tried to climb from 8 of them to saddles, and drove the bonds from 10 other starts, and found 5 paths, repeats included. The lowest paths, if any, were then tried in DFT. Each saddle has a negative curvature in DFT, and was followed down on both sides. A lower path, or another reaction altogether, may exist. Any barrier between the gas and the path's start wasn't searched for in DFT. Beside those counts, a second search from 24 new starts, with another learned potential, offered DFT no further path. Paths that begin after some other reaction were refused. The lowest product was also sought by a second search, from new starts. Products with no other broken bond were also sought from every side of the bond. Those searches gave DFT a path over a saddle, with its top at +0.54 eV from the reactants apart in r²SCAN+rVV10. In a further try DFT led the etchant to the bond along 2 open lines, which PET-MAD had helped to choose. On a line, one of the etchant's atoms was held near points 0.2 Å apart while the rest relaxed roughly, and was then let go. Saddles were sought freely from the humps of any line that ended as asked. Of 2 starts, 2 gave the step's new bonds with no other change, and none took the etchant to another atom or bond. The path that is given came from that try.", "clusters": "A value “on a cluster” is the slab's in HSE06-D3(BJ), plus the named method's less HSE06-D3(BJ)'s on H12Cl2F2Ge9, which is cut from each structure around the reacting atoms, with H on its 12 cut bonds. A gas is its own cluster. Those runs are PySCF's, all-electron and scalar-relativistic (X2C), with density fitting and no counterpoise correction. The functionals are in x2c-TZVPPall with added diffuse functions, and the VV10 and rVV10 terms are evaluated on densities that were converged without them. Whatever the cluster leaves out, such as most of a molecule's binding by dispersion, stays the hybrid's. As a test of the cut, the change from r²SCAN+rVV10 to HSE06-D3(BJ) in the barrier differs by 0.01 eV between cluster and slab, or 4% of that value. In six steps of deposition, ωB97M-V's values on a cluster lay a mean 0.07 eV (6%) from its values on the whole slab in our DFT code, mostly binding more, and 0.19 eV (25%) for one adsorption.", "zero_point_terms": "They are harmonic, from the vibrations of 10 atoms at and around the reacting bonds, with all the others held. DFT's are from central differences of 0.03 Å, which soften the turning of an X–H, so that a free H₂'s or HF's reads up to about 200i cm⁻¹. "}, "known_errors": ["Where 17 saddles from the same search were set against experiments, mostly for small molecules on silicon and metals, r²SCAN+rVV10's energy from the gas was off by 0.38 eV on average (70% of their mean size), and too low in 16. Against seven measured activation energies of eliminations from silanes, halodisilanes and germanes in the gas, r²SCAN+rVV10 with zero-point terms was off by 0.18 eV on average (8%), and missed our mark on the changes between like reactions (0.28 eV off, or about 100% of their mean size). On those molecules ωB97M-V (7%) and CCSD(T) (5%) met our marks. The highest step of one atom's removal didn't predict the measured activation energies of eight whole etches of Si and SiO₂, and missed our mark. Three of those, all by halogens or their atoms, had a stage for which no path to a stable product was found, and the other five were off by 0.8 eV on average (about 80%). These checks, and any counts of repeated searches, are from calculations in our DFT code, another code. The quickest 26 of 28 steps that were searched afresh in both codes had the same sort of outcome, though in one a search found only a part of the path. Their r²SCAN+rVV10 barriers and other energies differed by a mean 0.018 eV (under 2%), and by at most 0.05 eV but for two reaction energies (0.13 and 0.28 eV), whose searches probably found different products. The other 2 weren't compared.", "In a random 44 steps with a whole barrier, a harder search from another seed moved that by a mean 0.04 eV (3%), and lowered no highest saddle by over 0.05 eV, but in two it found only a barrier 0.3 or 0.5 eV (5 or 48%) higher. Of eight with a partial or stray path, it lowered one by 1.05 eV (75% of those barriers' mean). Of 11 with no barrier, it gave a saddle in one. ", "Energies are electronic ones, extrapolated to no smearing, with no zero-point, thermal or entropy terms and no spin–orbit coupling. They hold for this slab and coverage, and the slab's size wasn't varied for this case."], "doubts": ["In this step both of the molecule's halves form new bonds. A step in which one atom is taken and the rest escapes as a radical wasn't searched, and may be easier."], "reacting_bonds": {"mechanism_searched": "The reacting Ge atom gains Cl, and the Ge atom from which it parts gains Cl.", "site_and_mechanism": "directly", "bonds_to_form": ["Ge49–Cl81", "Ge52–Cl82"], "bonds_to_break": ["Cl81–Cl82", "Ge49–Ge52"]}, "outcome": "One saddle was found on the path. A free etchant may well be drawn to another atom first. At the saddle the atoms of one new bond are still 4.6 Å apart. The molecule's second half reaches its atom only as the structure relaxes, on a stretch where no other spin state was tried. It may well land elsewhere, or escape.", "values": [{"quantity": "barrier", "definition": "The energy of the saddle less that of the path's start.", "eV": {"r²SCAN+rVV10": 0.24, "HSE06-D3(BJ)": 0.42, "rev-vdW-DF2": 0.12, "RPBE": 0.33, "ωB97M-V on a cluster": 0.75}, "agreement": "The slab's 3 methods with dispersion span 0.30 eV, or 125% of r²SCAN+rVV10's value.", "zero_point_term_to_add_eV": {"r²SCAN+rVV10": -0.01}}, {"quantity": "saddle's energy from the gas", "definition": "The energy of the saddle less that of the reactants apart. It's negative where the saddle lies below the gas's level.", "eV": {"r²SCAN+rVV10": -0.02, "HSE06-D3(BJ)": 0.21, "rev-vdW-DF2": -0.09, "RPBE": 0.5, "ωB97M-V on a cluster": 0.55}, "agreement": "The slab's 3 methods with dispersion disagree on the sign, and span 0.30 eV.", "zero_point_term_to_add_eV": {"r²SCAN+rVV10": 0.01}}, {"quantity": "reverse barrier", "definition": "The energy of the saddle less that of the path's end.", "eV": {"r²SCAN+rVV10": 3.49, "HSE06-D3(BJ)": 3.52, "rev-vdW-DF2": 3.06, "RPBE": 2.82, "ωB97M-V on a cluster": 3.94}, "agreement": "The slab's 3 methods with dispersion span 0.46 eV, or 13% of r²SCAN+rVV10's value.", "zero_point_term_to_add_eV": {"r²SCAN+rVV10": -0.02}}, {"quantity": "largest rise", "definition": "Each method's own largest rise from one state to a later one, between the reactants and the products, among the states that it calculated. In r²SCAN+rVV10 it's from the path's start to the saddle.", "eV": {"r²SCAN+rVV10": 0.24, "HSE06-D3(BJ)": 0.42, "rev-vdW-DF2": 0.12, "RPBE": 0.5, "ωB97M-V on a cluster": 0.75}, "agreement": "The slab's 3 methods with dispersion span 0.30 eV, or 125% of r²SCAN+rVV10's value.", "zero_point_term_to_add_eV": {"r²SCAN+rVV10": -0.01}}, {"quantity": "adsorption energy", "definition": "The energy of the path's start less that of the reactants apart. It's negative where the gas binds, before it reacts. Only places near the reacting sites were searched.", "eV": {"r²SCAN+rVV10": -0.26, "HSE06-D3(BJ)": -0.21, "rev-vdW-DF2": -0.21, "RPBE": 0.17, "ωB97M-V on a cluster": -0.2}, "agreement": "The slab's 3 methods with dispersion agree on the sign, and span 0.05 eV, or 19% of r²SCAN+rVV10's value. RPBE, without dispersion, has the opposite sign to r²SCAN+rVV10.", "zero_point_term_to_add_eV": {"r²SCAN+rVV10": 0.01}}, {"quantity": "reaction energy", "definition": "The energy of the path's end less that of the reactants apart. It's negative where the step releases energy. The product is the minimum in which this path ends, and may not be the lowest.", "eV": {"r²SCAN+rVV10": -3.52, "HSE06-D3(BJ)": -3.31, "rev-vdW-DF2": -3.15, "RPBE": -2.32, "ωB97M-V on a cluster": -3.39}, "agreement": "The slab's 3 methods with dispersion agree on the sign, and span 0.37 eV, or 11% of r²SCAN+rVV10's value. RPBE, without dispersion, has the same sign as r²SCAN+rVV10.", "zero_point_term_to_add_eV": {"r²SCAN+rVV10": 0.03}}], "rate_constants": {"about": "log₁₀ of rates in s⁻¹ over one saddle at one site, by harmonic transition-state theory. Each takes its method's energies, and r²SCAN+rVV10's quantum vibrations of the atoms that the zero-point terms cover, with those under 50 cm⁻¹ raised to that. The spread is that of the methods with dispersion. It isn't the whole error, since tunnelling, other paths, anharmonic motion and the other atoms' entropy are left out. None is given where a barrier is too low for the theory, or from a molecule that the method binds by under 3kT. They haven't been checked against measurements, and aren't rates of growth or etching.", "tables": [{"of": "From the gas over the saddle. It's for a free site and an ideal gas at 1 Torr, and holds while adsorbed molecules mostly desorb again. None is given where they would mostly fill the site.", "rates": [{"celsius": 25, "log10_per_second": {"r²SCAN+rVV10": 2.1, "HSE06-D3(BJ)": -1.8, "rev-vdW-DF2": 3.3, "RPBE": -6.6, "ωB97M-V on a cluster": -7.5}, "spread_in_decades": 10.8}, {"celsius": 250, "log10_per_second": {"r²SCAN+rVV10": 2.3, "HSE06-D3(BJ)": 0.1, "rev-vdW-DF2": 3.0, "RPBE": -2.7, "ωB97M-V on a cluster": -3.2}, "spread_in_decades": 6.2}, {"celsius": 600, "log10_per_second": {"r²SCAN+rVV10": 2.5, "HSE06-D3(BJ)": 1.2, "rev-vdW-DF2": 2.9, "RPBE": -0.5, "ωB97M-V on a cluster": -0.8}, "spread_in_decades": 3.7}]}, {"of": "From the path's start over the saddle. The molecule can desorb instead, so this doesn't rank gases by how readily they react.", "rates": [{"celsius": 25, "log10_per_second": {"r²SCAN+rVV10": 7.9, "HSE06-D3(BJ)": 4.8, "rev-vdW-DF2": 9.9, "RPBE": null, "ωB97M-V on a cluster": -0.7}, "spread_in_decades": 10.6}, {"celsius": 250, "log10_per_second": {"r²SCAN+rVV10": 9.5, "HSE06-D3(BJ)": 7.8, "rev-vdW-DF2": 10.7, "RPBE": null, "ωB97M-V on a cluster": 4.6}, "spread_in_decades": 6.1}, {"celsius": 600, "log10_per_second": {"r²SCAN+rVV10": 10.4, "HSE06-D3(BJ)": null, "rev-vdW-DF2": null, "RPBE": null, "ωB97M-V on a cluster": null}}]}, {"of": "Backwards from the path's end over the saddle.", "rates": [{"celsius": 25, "log10_per_second": {"r²SCAN+rVV10": -46.1, "HSE06-D3(BJ)": -46.5, "rev-vdW-DF2": -38.7, "RPBE": -34.7, "ωB97M-V on a cluster": -53.6}, "spread_in_decades": 14.9}, {"celsius": 250, "log10_per_second": {"r²SCAN+rVV10": -20.7, "HSE06-D3(BJ)": -21.0, "rev-vdW-DF2": -16.5, "RPBE": -14.2, "ωB97M-V on a cluster": -25.0}, "spread_in_decades": 8.5}, {"celsius": 600, "log10_per_second": {"r²SCAN+rVV10": -7.3, "HSE06-D3(BJ)": -7.4, "rev-vdW-DF2": -4.7, "RPBE": -3.4, "ωB97M-V on a cluster": -9.8}, "spread_in_decades": 5.1}]}]}, "notes": ["A separate search over sites and conformers found no product of this equation alone that lies more than 0.05 eV below this path's."], "states": {"about": "All of these are r²SCAN+rVV10's, unless a key names another method. An atom's number is its place in the cell, and a bonded neighbour is any atom within about 1.3 times the sum of the covalent radii, which at a saddle can be a mere contact. Energies count from the surface before the step, with any arriving gas far away. An imaginary wavenumber is from DFT's curvature along a direction that the optimiser's model gave, so its size is roughly a lower limit. A slab's gap and edges are those of the whole thin slab at its k-points, surface states and underside included, so they aren't the material's own. Those points omit Γ, so they can overstate even the slab's gap, and serve only to compare states. Where a molecule has no bound empty level, its LUMO is a state of its box. The dipole is the whole cell's, and is positive where its positive end is on top. Bader's charges are left out where their basins were doubtful, and on a slab with covalent bonds between like atoms, where their signs can mislead. Hirshfeld's are on another scale, and are usually several times smaller. ", "in_order": [{"state": "the surface before the step", "is": "a minimum", "lengths_Å": {"Ge49–Ge52": 2.52}, "bonded_neighbours_Å": {"Ge49": "F73 1.74, Ge42 2.44, Ge41 2.44, Ge52 2.52", "Ge52": "F76 1.74, Ge45 2.44, Ge44 2.44, Ge49 2.52"}, "hirshfeld_charges_e": {"Ge49": 0.21, "Ge52": 0.21}, "gap_eV": {"r²SCAN+rVV10": 1.36, "HSE06-D3(BJ)": 1.75}, "band_edges_from_the_vacuum_eV": {"r²SCAN+rVV10": {"highest_filled": -7.3, "lowest_empty": -5.94}, "HSE06-D3(BJ)": {"highest_filled": -7.59, "lowest_empty": -5.84}}, "dipole_e_Å": -1.77}, {"state": "the arriving gas", "is": "a molecule of Cl₂", "lengths_Å": {"Cl81–Cl82": 1.99}, "bonded_neighbours_Å": {"Cl81": "Cl82 1.99", "Cl82": "Cl81 1.99"}, "hirshfeld_charges_e": {"Cl81": 0.0, "Cl82": 0.0}, "homo_lumo_gap_eV": {"r²SCAN+rVV10": 3.5, "HSE06-D3(BJ)": 4.8}}, {"state": "the path's start", "is": "a minimum", "energy_eV": -0.26, "lengths_Å": {"Ge49–Cl81": 5.64, "Ge52–Cl82": 3.84, "Cl81–Cl82": 1.99, "Ge49–Ge52": 2.52}, "bonded_neighbours_Å": {"Ge49": "F73 1.74, Ge41 2.44, Ge42 2.44, Ge52 2.52", "Ge52": "F76 1.74, Ge44 2.44, Ge45 2.44, Ge49 2.52", "Cl81": "Cl82 1.99", "Cl82": "Cl81 1.99"}, "hirshfeld_charges_e": {"Ge49": 0.2, "Ge52": 0.2, "Cl81": 0.03, "Cl82": 0.04}, "gap_eV": {"r²SCAN+rVV10": 1.35, "HSE06-D3(BJ)": 1.73}, "dipole_e_Å": -1.64}, {"state": "the saddle", "is": "a saddle", "energy_eV": -0.02, "lengths_Å": {"Ge49–Cl81": 4.57, "Ge52–Cl82": 2.67, "Cl81–Cl82": 2.12, "Ge49–Ge52": 2.83}, "angles_deg": {"Cl82–Cl81–Ge49": 18, "Ge52–Ge49–Cl81": 73, "Cl81–Cl82–Ge52": 149, "Ge49–Ge52–Cl82": 57}, "bonded_neighbours_Å": {"Ge49": "F73 1.75, Ge42 2.45, Ge41 2.47, Cl82 2.65", "Ge52": "F76 1.75, Ge45 2.45, Ge44 2.47, Cl82 2.67", "Cl81": "Cl82 2.12", "Cl82": "Cl81 2.12, Ge49 2.65, Ge52 2.67"}, "hirshfeld_charges_e": {"Ge49": 0.21, "Ge52": 0.21, "Cl81": -0.03, "Cl82": 0.07}, "gap_eV": {"r²SCAN+rVV10": 1.22, "HSE06-D3(BJ)": 1.61}, "dipole_e_Å": -1.68}, {"state": "the path's end", "is": "a minimum", "energy_eV": -3.52, "lengths_Å": {"Ge49–Cl81": 2.12, "Ge52–Cl82": 2.12, "Cl81–Cl82": 3.44, "Ge49–Ge52": 4.45}, "bonded_neighbours_Å": {"Ge49": "F73 1.78, Cl81 2.12, Ge41 2.44, Ge42 2.44", "Ge52": "F76 1.78, Cl82 2.12, Ge45 2.43, Ge44 2.44", "Cl81": "Ge49 2.12", "Cl82": "Ge52 2.12"}, "hirshfeld_charges_e": {"Ge49": 0.27, "Ge52": 0.27, "Cl81": -0.07, "Cl82": -0.07}, "gap_eV": {"r²SCAN+rVV10": 1.35, "HSE06-D3(BJ)": 1.74}, "dipole_e_Å": -1.54}]}, "structures": {"about": "Positions in Å of the reacting groups and the atoms that hold them, with the vacuum along +z. The minima and saddles are r²SCAN+rVV10's. The slab is periodic in its plane, so two bonded atoms may be printed a cell apart.", "the path's start": "Ge41 4.29 4.18 14.01; Ge42 7.13 7.02 14.06; Ge44 7.01 1.46 14.01; Ge45 9.85 4.30 14.05; Ge49 6.17 5.12 15.25; Ge52 7.95 3.34 15.25; F73 5.70 5.47 16.89; F76 8.30 2.90 16.90; Cl81 9.63 6.85 19.35; Cl82 8.51 5.58 18.31", "the saddle": "Ge41 4.32 4.16 14.01; Ge42 7.13 7.02 14.03; Ge44 6.99 1.49 14.01; Ge45 9.85 4.30 14.04; Ge49 6.08 5.26 15.36; Ge52 8.07 3.25 15.35; F73 5.10 6.00 16.60; F76 8.76 2.30 16.64; Cl81 8.71 5.98 19.03; Cl82 7.92 5.13 17.25", "the path's end": "Ge41 4.25 4.15 14.02; Ge42 7.16 7.07 14.02; Ge44 6.99 1.42 14.00; Ge45 9.90 4.32 14.00; Ge49 5.49 5.83 15.29; Ge52 8.63 2.68 15.28; F73 4.22 7.08 15.27; F76 9.89 1.43 15.41; Cl81 5.76 5.56 17.38; Cl82 8.20 3.13 17.31"}, "run_times": ["search for the step's paths with the learned potential PET-MAD and D3(BJ) (82 atoms): 3,270 s on 16 vCPUs (AMD EPYC).", "starts for a second search with the learned potential PET-MAD and D3(BJ) (82 atoms): 215 s on 8 vCPUs (AMD EPYC).", "searches for saddles and their ends with a learned potential, and not DFT (82 atoms): 186 s on one shared H100.", "search for the lowest product with the learned potential PET-MAD and D3(BJ) (82 atoms): 246 s on 16 vCPUs (AMD EPYC).", "first guesses at the step's saddles with the learned potential PET-MAD and D3(BJ) (82 atoms): 260 s on 16 vCPUs (AMD EPYC).", "relaxations with a learned potential, and not DFT (82 atoms): 13 s on one shared H100.", "checks of the proposed structures with the learned potential PET-MAD and D3(BJ) (82 atoms): 17 s on 8 vCPUs (AMD EPYC).", "search for open lines to the bond with the learned potential PET-MAD and D3(BJ) (82 atoms): 477 s on 16 vCPUs (AMD EPYC).", "search for an intact product with the learned potential PET-MAD and D3(BJ) (82 atoms): 262 s on 16 vCPUs (AMD EPYC).", "single points of a molecule or a capped cluster in HSE06-D3(BJ), ωB97M-V, r²SCAN+rVV10, in a triple-zeta basis, in PySCF, 4 runs (23 to 25 atoms): 244 to 360 s each on 32 vCPUs (AMD EPYC, Intel Xeon).", "single points of a molecule or a capped cluster in HSE06-D3(BJ), ωB97M-V, r²SCAN+rVV10, in a triple-zeta basis, in PySCF (2 atoms): 11 s on 8 vCPUs (Intel Xeon)."]}